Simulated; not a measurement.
{"property": "core-level binding energies and their shifts (XPS)", "surface": "bare Cu(111)", "species": "C2F4 (tetrafluoroethylene), adsorbed whole. 2 of its C are each bonded to 1 Cu of the surface.", "structure_from": "r²SCAN+rVV10 in our DFT code relaxed it, after a search with a learned potential. It's the lowest structure found in which the adsorbate stays whole, and its reactions, which may lead lower, weren't searched for. In that functional it lies at -0.61 eV from the clean slab and the free adsorbate.", "series": ["Core levels after adsorption of the fluorocarbons on bare Cu(111), changing the carbon frame", "Core levels after adsorption of C2F4 on the metals, nitrides and oxides that meet in selective deposition, changing the surface"], "slab": "The slab was cut from the bulk crystal, with 4 atomic layers. The lowest 2 are held at the bulk's places. Here its cell has 64 Cu, 4 F and 2 C in all, on 0.88 nm², which makes 1.14 of the added species per nm².", "definition": "A binding energy is the energy that takes one electron out of that atom's core shell, with the other electrons relaxed and the nuclei held, as in the main line of an X-ray photoelectron spectrum (XPS). It counts from the Fermi level. For a shift from a gas, the clean face's work function is added. A shift is this line less the other, so that a positive one is a higher binding energy. Its initial-state part is the change in the depth of the shell's Kohn–Sham level without a hole, and its final-state part is the rest, which is negative where the hole is better screened. Satellites, multiplets and vibrations are left out.", "method": "Plane-wave PAW DFT in VASP 6.6.1, in r²SCAN, RPBE and PBEsol, all on that one structure, with a cutoff of 450 eV, real-space projectors, Gaussian smearing of 0.15 eV, a shifted 4×4 mesh, and the Coulomb kernel cut off across the vacuum. The PAW files are Cu, F and C. Each energy is the difference of two self-consistent total energies, with and without the hole (ΔSCF). The hole is spherical and has no spin, and the rest of the core is frozen. The runs have no spin. The electron goes to the Fermi level. Our own classical correction, for a charge and its mirror image with the calculated dipole, takes out the repulsion of the hole's periodic images. Charges are Bader's, from critic2, and count the hole's own. They're only a rough guide to a shift, since a hole makes its atom's basin swell, and the border between two atoms of one element moves easily. So a species' gain of Bader electrons overstates what the hole draws from the slab, most of all where its atom is bonded to the surface. A bond here is a distance within about 0.4 Å of the sum of two covalent radii.", "scale": "The calculation gives only differences, so each functional is made to match one measured line of each element, which no shift depends on: C 1s at 290.84 eV in CH4 gas (as given by Wang and Chong, 2025); F 1s at 694.31 eV in HF gas (as given by Beach, 1985); Cu 2p3/2 at 932.7 eV from the Fermi level in copper (as given by the X-Ray Data Booklet).", "known_errors": "Our lab check was on faces of metals, clean and with atoms or small molecules. r²SCAN missed 19 measured shifts of the substrate's own top atoms by 0.07 eV on average, or 20% of their mean size (RPBE by 0.06 eV and PBEsol by 0.06 eV), and by 0.1 at most, and had the right sign in 15 of the 15 of 0.2 eV or more. It missed 34 binding energies by 0.20 eV on average, or 0.05% (RPBE by 0.26 eV and PBEsol by 0.27 eV), and by 0.7 at most. In a change of those from one species or surface to another it missed by 0.29 eV, or 23% of the changes' mean size. That met our own marks. It had no case like this one, with such a species on this sort of substrate, so these values' errors may be larger. On the molecules by which we chose the PAW files, r²SCAN's shifts differed on average from those of all-electron PySCF, whose whole core relaxes, by 0.05 eV for C (1%; 10 molecules; 0.03 eV in the final-state part alone), 0.03 eV for F (3%; 8 molecules; 0.01 eV in the final-state part alone) and 0.09 eV for Cu (16%; 3 molecules; 0.10 eV in the final-state part alone). In tests on Al, Cu or Ru, a line moved by 0.02 eV on average and 0.07 at most with the holes twice as far apart, at the same coverage (6 holes, in PBEsol); by 0.01 eV on average and 0.02 at most with a finer k-mesh (6 holes, in PBEsol); by 0.04 eV on average and 0.14 at most with a cutoff of 600 eV and exact projectors (6 holes, in r²SCAN). At the top of a tall species the holes' distance moved one by 0.11 eV. No thicker slab of a metal was tested. No shift of a surface species from a free molecule was checked against measurements, and such a one also has the error of the face's vacuum level. The lines are for this coverage, and include the field of the species in the other cells. In three PBEsol tests outside metals, a quarter of the coverage moved a line by 0.14 to 0.37 eV, or 14 to 27% of the species' change to the vacuum level. A line also depends on its structure: bonds 0.02 Å shorter moved one molecule's Hf 4f by 0.22 eV.", "substrate": {"about": "Its own lines are of a hole in a supercell of 64 atoms of the bulk crystal, at the slab's calculated lattice. The scales' crystals have lattices of their own, so even a pure metal's line can differ a little from the one that sets its scale.", "binding_energy_eV": {"Cu 2p3/2": {"r²SCAN": 932.8, "RPBE": 932.81, "PBEsol": 932.81}}, "clean_face's_work_function_eV": {"r²SCAN": 4.85, "RPBE": 4.61, "PBEsol": 4.92}, "work_function_with_the_species_in_r²SCAN_eV": 5.62}, "lines": [{"line": "C 1s", "atom": "C1", "which_is": "C in C2F4, bonded to 2 F and C, and to Cu of the surface", "atoms_like_it_with_itself": 2, "bond_lengths_ang": {"F": [1.35, 1.42], "C": [1.53], "surface Cu": [1.98]}, "height_over_the_clean_face's_outermost_heavy_atom_ang": 1.9, "binding_energy_eV": {"r²SCAN": 286.76, "RPBE": 286.76, "PBEsol": 286.93}, "shifts": [{"from": "free C2F4's C bonded to 2 F and C", "eV": {"r²SCAN": -4.75, "RPBE": -4.64, "PBEsol": -4.4}, "initial-state_part_in_r²SCAN_eV": -0.96, "final-state_part_in_r²SCAN_eV": -3.79}], "in_r²SCAN": {"bader_charge_without_and_with_the_hole_e": [0.94, 0.21], "species'_gain_of_bader_electrons_with_the_hole": 0.81, "correction_for_the_hole's_images_already_included_eV": -0.02}}, {"line": "F 1s", "atom": "F2", "which_is": "F in C2F4, bonded to C", "atoms_like_it_with_itself": 4, "bond_lengths_ang": {"C": [1.35]}, "height_over_the_clean_face's_outermost_heavy_atom_ang": 3.0, "binding_energy_eV": {"r²SCAN": 685.54, "RPBE": 685.6, "PBEsol": 685.64}, "shifts": [{"from": "free C2F4's F bonded to C", "eV": {"r²SCAN": -4.5, "RPBE": -4.48, "PBEsol": -4.3}, "initial-state_part_in_r²SCAN_eV": -1.45, "final-state_part_in_r²SCAN_eV": -3.05}], "in_r²SCAN": {"bader_charge_without_and_with_the_hole_e": [-0.66, 0.03], "species'_gain_of_bader_electrons_with_the_hole": 0.64, "range_of_the_like_atoms'_initial-state_shifts_from_this_one_eV": [-0.01, 0.29], "correction_for_the_hole's_images_already_included_eV": -0.09}}, {"line": "Cu 2p3/2", "atom": "Cu3", "which_is": "surface Cu bonded to 9 Cu, and to C of the species", "atoms_like_it_with_itself": 2, "bond_lengths_ang": {"Cu": "2.47 to 2.66", "species C": [1.98]}, "height_over_the_clean_face's_outermost_heavy_atom_ang": 0.1, "binding_energy_eV": {"r²SCAN": 932.85, "RPBE": 932.87, "PBEsol": 932.89}, "shifts": [{"from": "the substrate's own line", "eV": {"r²SCAN": 0.05, "RPBE": 0.06, "PBEsol": 0.08}, "initial-state_part_in_r²SCAN_eV": 0.35, "final-state_part_in_r²SCAN_eV": -0.3}], "in_r²SCAN": {"bader_charge_without_and_with_the_hole_e": [0.1, 0.58], "correction_for_the_hole's_images_already_included_eV": 0.0}}], "agreement_of_the_functionals": {"shifts_whose_sign_they_agree_on": 2, "shifts_whose_sign_they_disagree_on": 0, "other_shifts_within_0.1_eV_of_zero_in_one_or_more": 1, "their_mean_span": "0.19 eV, or 6% of the shifts' mean size"}, "clean_face's_top_atoms'_binding_energies_in_r²SCAN_eV": ["Cu bonded to 9 Cu, 0.0 Å deep: 932.48", "Cu bonded to 12 Cu, 2.0 Å deep: 932.77"], "structure": {"about": "In Å, with z along the outward normal. The atoms with lines are numbered, and the rest of the species and the slab's nearest atoms follow.", "cell_ang": [[10.07, 0.0, 0.0], [-5.035, 8.721, 0.0], [0.0, 0.0, 20.0]], "atoms": ["C1 0.00 0.00 0.00", "F2 -2.15 0.20 1.05", "Cu3 0.64 0.30 -1.85", "F -0.21 -1.38 0.24", "F 0.76 0.42 1.04", "C -1.40 0.62 0.00", "F -1.19 2.00 0.25", "Cu -2.02 0.32 -1.85", "Cu -0.70 -1.91 -1.95", "Cu -0.68 2.54 -1.94", "Cu 3.11 0.31 -1.95", "Cu 1.84 2.51 -1.95", "Cu 1.86 -1.88 -1.97", "Cu 1.81 1.03 -3.96", "Cu 0.57 -1.13 -3.96", "Cu -0.68 1.02 -3.93", "Cu 1.79 -6.21 -1.97", "Cu 3.09 -1.14 -3.98", "Cu 0.57 -4.06 -1.97", "Cu 3.08 -4.04 -1.97", "Cu 0.57 3.21 -3.97"]}, "run_times": ["the ground state of a slab in VASP, in PBEsol and then RPBE and then r²SCAN (70 atoms): 1,819 s on 16 vCPUs (AMD EPYC).", "a core hole of a slab in VASP, in PBEsol and then RPBE and then r²SCAN, 3 runs (70 atoms): 1,455 to 2,131 s each on 16 vCPUs (AMD EPYC, Intel Xeon)."]}